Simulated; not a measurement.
{"material": "amorphous Si₀.₉Y₀.₁O₁.₉₅ on monolayer WS₂", "family": "amorphous insulators on monolayer channels", "design": {"channel": "WS2", "host": "Si", "guest": "Y", "share": 0.1, "nitrogen": 0}, "what": "one periodic stack of amorphous Si₀.₉Y₀.₁O₁.₉₅ and monolayer WS₂, with two interfaces", "formula": "W12Y4H8O86S24Si38", "method": "A stack is periodic, with one perfect trigonal prismatic sheet of 12 formula units between the two faces of a film of the insulator. The film was melted and quenched alone by the learned potential PET-MAD, with every mass set to 25 u, and four hydrogens on each face, which extra anions balance (two H₂O in an oxide). Restraints kept it within 21 Å, the anions apart, and each hydrogen on an anion near its face. That potential, with D3's dispersion, laid the sheet on the film and set the stack's height. Then r²SCAN+rVV10 relaxed its atoms for up to about eight steps at Γ, and r²SCAN at one other k-point lined up the sheet and the film's middle by the potentials at their atoms. The insulator's edges are medians over 6 cells of the glass alone, which PET-MAD quenched and r²SCAN relaxed. They are from PBE0 with 1/ε∞ of exact exchange, in one snapshot of PET-MAD's zero-point and 300 K vibrations. The sheet is cut from the 2H crystal, as r²SCAN+rVV10 relaxes that. Its edges are the free sheet's in HSE06, each moved as spin–orbit coupling moves r²SCAN's. The code is our DFT code, but for the crystal, the spin–orbit shifts and the glass's ε∞, which are VASP's.", "check_against_measurements": {"summary": "This method failed its check, against 20 barriers for holes by photoemission on MoS₂ and WS₂ of one or more layers. A change of insulator was 1.31 eV off (root mean square), where 0.5 was allowed and predicting no change gives 1.28. The values were 1.0 eV off, and the worst, one each of TiO₂ and ZnO, 2.5 eV. Three changes of channel on silica were 0.95 eV off, against 0.57. Six conduction edges by internal photoemission were from 0.4 eV too low to 1.4 eV too high. These figures are from before hydrogen was tethered to the anions in the melt. The channel's gap, which the barrier for electrons subtracts, is unchecked, as are the density, the permittivity and the bonds.", "properties": {}}, "caveats": ["The barriers rest on the dipoles of the film's faces, which the potential and the assumed amount of hydrogen set, and the standard errors leave that out. The potential feels no long-range field, and nothing keeps a film unpolarised. So a stack's barriers are for the film's middle, between faces whose own can differ by 2 eV. An insulator that is grown on a sheet may meet it quite differently, and its screening of the sheet's gap isn't included.", "A stack has a gap if r²SCAN gives it over 0.3 eV at its one k-point. The others are averaged in, and the mean is unsound if they are the majority.", "By our own rule, a cell is partly crystallised if its cations' strongest Bragg peak is over half a perfect crystal's. Glassy ones have 0.15 to 0.4 of it, and some lie between.", "The hybrid's gaps of these glasses can miss those of real films by about 2 eV either way. Silica's is 9.9 eV against a measured 8.9 (Afanas'ev and Stesmans, 2000).", "The quick quench leaves defects in some films, such as molecules of water, or silicon with under four anions."], "against_photoemission": "This very pair wasn't compared. In the check's SiO₂ on monolayer WS₂, the barrier for holes is 0.97 eV above one group's measured value. In the check's SiO₂ on multilayer WS₂, the insulator's conduction edge over the channel's valence edge is 0.59 eV above one group's measured value, and the barrier for holes is 0.85 eV above one group's measured value. This design may miss by another amount.", "this_stack": {"electron_barrier_ev": 2.85, "hole_barrier_ev": 3.923, "r2scan_gap_at_one_k_point_ev": 2.455}, "mean_of_all_stacks": {"electron_barrier_ev": 2.53, "hole_barrier_ev": 4.235, "percent_with_a_gap": 100.0}, "partly_crystallised": false, "strongest_bragg_peak_of_the_cations": 0.188, "closest_pair_across_without_hydrogen": {"atoms": "S–O", "angstrom": 2.82}, "hydrogens_on_no_anion": 0, "oxygens_with_two_or_more_hydrogens": 0, "silicons_with_under_four_anions": 0, "quench_ps": 14.1, "structure_from_learned_potential": {"lattice_angstrom": [[10.97, 0.0, 0.0], [-5.485, 9.5, 0.0], [0.0, 0.0, 26.61]], "sites_fractional": [["W", 0.1438, 0.6666, 0.0417], ["S", 0.8105, 0.3326, 0.9832], ["S", 0.8109, 0.3339, 0.1005], ["W", 0.3115, 0.9997, 0.0433], ["S", 0.9772, 0.6674, 0.9833], ["S", 0.9768, 0.6657, 0.1007], ["W", 0.1439, 0.1661, 0.043], ["S", 0.8117, 0.8342, 0.9836], ["S", 0.8088, 0.8321, 0.101], ["W", 0.3103, 0.5005, 0.0416], ["S", 0.9776, 0.166, 0.984], ["S", 0.9774, 0.1677, 0.1012], ["W", 0.4773, 0.8335, 0.0416], ["S", 0.1437, 0.4999, 0.9827], ["S", 0.1438, 0.5009, 0.0997], ["W", 0.4775, 0.3327, 0.0422], ["S", 0.1445, 0.9975, 0.9856], ["S", 0.1437, 0.9996, 0.1018], ["W", 0.6437, 0.6668, 0.0417], ["S", 0.3106, 0.3325, 0.9839], ["S", 0.3116, 0.3352, 0.1008], ["W", 0.8107, 0.9997, 0.0425], ["S", 0.4773, 0.6669, 0.9828], ["S", 0.4765, 0.667, 0.0998], ["W", 0.644, 0.1664, 0.0421], ["S", 0.3106, 0.8346, 0.9836], ["S", 0.3106, 0.8318, 0.1009], ["W", 0.8108, 0.4998, 0.0418], ["S", 0.4765, 0.1653, 0.9838], ["S", 0.4788, 0.168, 0.1013], ["W", 0.9763, 0.8323, 0.0429], ["S", 0.6437, 0.4992, 0.983], ["S", 0.644, 0.5005, 0.1001], ["W", 0.9775, 0.3335, 0.0419], ["S", 0.6451, 0.0004, 0.9834], ["S", 0.6435, 0.9997, 0.1007], ["O", 0.8191, 0.272, 0.6968], ["O", 0.2581, 0.0839, 0.6757], ["Si", 0.1984, 0.8971, 0.4077], ["O", 0.9752, 0.6309, 0.3639], ["O", 0.1289, 0.1193, 0.8961], ["Y", 0.8543, 0.4204, 0.5556], ["O", 0.5746, 0.8163, 0.8605], ["Si", 0.4241, 0.5037, 0.5748], ["O", 0.102, 0.5304, 0.2919], ["O", 0.3308, 0.7809, 0.5039], ["Si", 0.6067, 0.7236, 0.8203], ["O", 0.5966, 0.7718, 0.3282], ["O", 0.0174, 0.4142, 0.5936], ["O", 0.6872, 0.5066, 0.7718], ["O", 0.055, 0.2759, 0.522], ["O", 0.9434, 0.2726, 0.2493], ["O", 0.162, 0.5276, 0.4717], ["Y", 0.4541, 0.3572, 0.8073], ["O", 0.7047, 0.2588, 0.6046], ["O", 0.1076, 0.8994, 0.4546], ["O", 0.0481, 0.2348, 0.3307], ["O", 0.2777, 0.4425, 0.3697], ["O", 0.6111, 0.5525, 0.2949], ["O", 0.8138, 0.0997, 0.4855], ["O", 0.801, 0.2326, 0.3327], ["Si", 0.3928, 0.3028, 0.4914], ["Si", 0.6311, 0.1696, 0.3303], ["O", 0.6775, 0.4349, 0.8595], ["Si", 0.0516, 0.443, 0.2391], ["O", 0.4252, 0.6203, 0.5374], ["Si", 0.3835, 0.7594, 0.6467], ["Si", 0.7701, 0.5775, 0.8252], ["O", 0.2275, 0.7657, 0.4142], ["O", 0.7188, 0.8701, 0.6499], ["O", 0.202, 0.2088, 0.8043], ["Si", 0.6877, 0.2681, 0.6624], ["O", 0.9875, 0.0234, 0.6607], ["O", 0.7483, 0.5431, 0.2169], ["Si", 0.5947, 0.5186, 0.2354], ["O", 0.5636, 0.9992, 0.3332], ["O", 0.3677, 0.8543, 0.69], ["Si", 0.094, 0.9635, 0.681], ["Si", 0.4032, 0.5225, 0.4112], ["O", 0.6929, 0.4163, 0.6763], ["O", 0.4382, 0.2857, 0.7354], ["Si", 0.3322, 0.8645, 0.7479], ["Si", 0.8643, 0.9499, 0.6169], ["O", 0.1028, 0.3618, 0.8378], ["Si", 0.8999, 0.1847, 0.3027], ["O", 0.3995, 0.6635, 0.4281], ["O", 0.5653, 0.5921, 0.6093], ["O", 0.9938, 0.2266, 0.7512], ["O", 0.3454, 0.0445, 0.4081], ["Si", 0.0058, 0.6196, 0.7624], ["O", 0.3004, 0.7089, 0.8695], ["Si", 0.6656, 0.9336, 0.3449], ["Si", 0.1088, 0.3479, 0.3762], ["O", 0.8767, 0.8289, 0.5884], ["O", 0.9284, 0.059, 0.82], ["O", 0.0088, 0.4715, 0.7602], ["O", 0.1105, 0.8909, 0.3563], ["O", 0.5971, 0.8718, 0.5039], ["O", 0.1105, 0.4078, 0.6824], ["O", 0.1334, 0.9384, 0.8313], ["Si", 0.9675, 0.7566, 0.3349], ["Si", 0.9331, 0.1131, 0.5237], ["O", 0.2291, 0.6393, 0.6314], ["Y", 0.245, 0.5658, 0.8112], ["Si", 0.4556, 0.7808, 0.5364], ["O", 0.5691, 0.0642, 0.4538], ["O", 0.5091, 0.2679, 0.4675], ["O", 0.1729, 0.7312, 0.7622], ["O", 0.5587, 0.5708, 0.3889], ["O", 0.9435, 0.6369, 0.5718], ["Si", 0.6491, 0.6608, 0.3409], ["O", 0.1876, 0.4614, 0.2085], ["O", 0.9338, 0.6258, 0.8158], ["Si", 0.1225, 0.994, 0.503], ["O", 0.8047, 0.015, 0.3071], ["O", 0.0694, 0.8337, 0.6456], ["O", 0.3507, 0.0175, 0.7549], ["Si", 0.1552, 0.469, 0.6246], ["Si", 0.0352, 0.3649, 0.4756], ["O", 0.5866, 0.2107, 0.2772], ["Si", 0.9815, 0.5075, 0.3341], ["O", 0.1302, 0.913, 0.5525], ["O", 0.3721, 0.4082, 0.4547], ["Si", 0.3981, 0.1391, 0.7104], ["O", 0.3781, 0.1764, 0.8565], ["Y", 0.8654, 0.9712, 0.7457], ["O", 0.4691, 0.3593, 0.225], ["O", 0.9775, 0.5232, 0.2104], ["O", 0.9687, 0.7273, 0.2737], ["Si", 0.2107, 0.1, 0.8483], ["O", 0.6946, 0.6538, 0.6943], ["O", 0.4237, 0.8337, 0.7886], ["Si", 0.6101, 0.6989, 0.6561], ["Si", 0.7422, 0.5459, 0.7124], ["O", 0.485, 0.9979, 0.8737], ["O", 0.4647, 0.8363, 0.5945], ["O", 0.6709, 0.8068, 0.7696], ["Si", 0.666, 0.9928, 0.4608], ["O", 0.9125, 0.6242, 0.7175], ["O", 0.4433, 0.3859, 0.5449], ["O", 0.8451, 0.4615, 0.2949], ["O", 0.9825, 0.0057, 0.5049], ["O", 0.5353, 0.1472, 0.6836], ["O", 0.695, 0.9471, 0.4053], ["O", 0.255, 0.1516, 0.4998], ["O", 0.8702, 0.0686, 0.5807], ["O", 0.5905, 0.2317, 0.378], ["O", 0.5638, 0.6253, 0.2032], ["O", 0.4672, 0.6913, 0.676], ["O", 0.8196, 0.7485, 0.3493], ["Si", 0.0516, 0.2151, 0.8099], ["O", 0.0343, 0.9209, 0.7375], ["Si", 0.5029, 0.1514, 0.4283], ["O", 0.024, 0.4348, 0.377], ["Si", 0.977, 0.344, 0.7189], ["O", 0.0612, 0.2765, 0.4302], ["Si", 0.4444, 0.8465, 0.852], ["Si", 0.0065, 0.7938, 0.588], ["O", 0.2791, 0.4353, 0.607], ["O", 0.4564, 0.5692, 0.8127], ["O", 0.7273, 0.6894, 0.8446], ["O", 0.8956, 0.373, 0.4823], ["Si", 0.887, 0.5707, 0.2471], ["Si", 0.274, 0.6831, 0.4535], ["H", 0.6669, 0.2946, 0.2641], ["H", 0.2036, 0.3828, 0.2097], ["H", 0.4704, 0.6123, 0.2052], ["H", 0.4714, 0.2852, 0.2441], ["H", 0.1872, 0.2003, 0.9167], ["H", 0.4384, 0.0524, 0.866], ["H", 0.6749, 0.4437, 0.8958], ["H", 0.0995, 0.9243, 0.7964]]}, "structure_after_r2scan": {"lattice_angstrom": [[10.97, 0.0, 0.0], [-5.485, 9.5, 0.0], [0.0, 0.0, 26.61]], "sites_fractional": [["W", 0.1051, 0.6509, 0.0435], ["S", 0.7711, 0.3166, 0.9846], ["S", 0.7724, 0.3172, 0.1028], ["W", 0.2722, 0.9835, 0.0451], ["S", 0.9381, 0.6511, 0.9848], ["S", 0.9386, 0.6497, 0.1029], ["W", 0.1047, 0.1496, 0.0445], ["S", 0.7724, 0.8174, 0.9851], ["S", 0.7707, 0.8165, 0.1034], ["W", 0.2717, 0.4849, 0.0437], ["S", 0.9389, 0.1495, 0.985], ["S", 0.9384, 0.1511, 0.1031], ["W", 0.4386, 0.8173, 0.0438], ["S", 0.1051, 0.4843, 0.9843], ["S", 0.1042, 0.4839, 0.1018], ["W", 0.4392, 0.3167, 0.0444], ["S", 0.1047, 0.981, 0.9868], ["S", 0.1045, 0.9832, 0.104], ["W", 0.6051, 0.6507, 0.0439], ["S", 0.2727, 0.3177, 0.9861], ["S", 0.2721, 0.3181, 0.103], ["W", 0.7721, 0.9837, 0.0441], ["S", 0.4388, 0.6511, 0.9846], ["S", 0.438, 0.6506, 0.1026], ["W", 0.6051, 0.1503, 0.0441], ["S", 0.2723, 0.8188, 0.9851], ["S", 0.2717, 0.8156, 0.1033], ["W", 0.7721, 0.4837, 0.0439], ["S", 0.4377, 0.1494, 0.9854], ["S", 0.4397, 0.1511, 0.1037], ["W", 0.9376, 0.8162, 0.0447], ["S", 0.6051, 0.4833, 0.9849], ["S", 0.6059, 0.4842, 0.1027], ["W", 0.9384, 0.3169, 0.0434], ["S", 0.606, 0.984, 0.9852], ["S", 0.6051, 0.9836, 0.103], ["O", 0.8255, 0.2854, 0.6985], ["O", 0.2662, 0.0854, 0.6763], ["Si", 0.211, 0.9019, 0.4071], ["O", 0.9857, 0.6352, 0.3641], ["O", 0.1337, 0.1214, 0.8952], ["Y", 0.8665, 0.427, 0.554], ["O", 0.5843, 0.8205, 0.8605], ["Si", 0.4349, 0.5074, 0.5744], ["O", 0.1123, 0.5365, 0.2915], ["O", 0.3393, 0.7833, 0.5036], ["Si", 0.6136, 0.7241, 0.8213], ["O", 0.6089, 0.7771, 0.328], ["O", 0.0355, 0.4252, 0.589], ["O", 0.6959, 0.5167, 0.7692], ["O", 0.0698, 0.2797, 0.5202], ["O", 0.9551, 0.2788, 0.2483], ["O", 0.1731, 0.5316, 0.4701], ["Y", 0.4616, 0.3614, 0.8069], ["O", 0.7201, 0.2675, 0.6045], ["O", 0.1214, 0.9026, 0.4547], ["O", 0.0611, 0.2415, 0.3294], ["O", 0.2901, 0.4484, 0.3694], ["O", 0.6238, 0.5566, 0.2957], ["O", 0.8238, 0.1024, 0.4857], ["O", 0.8143, 0.2392, 0.3317], ["Si", 0.4044, 0.307, 0.4908], ["Si", 0.6442, 0.1755, 0.3298], ["O", 0.6873, 0.4302, 0.8544], ["Si", 0.0634, 0.4499, 0.2385], ["O", 0.4337, 0.6225, 0.5369], ["Si", 0.3935, 0.7613, 0.6477], ["Si", 0.7783, 0.5787, 0.8232], ["O", 0.2411, 0.7712, 0.413], ["O", 0.7263, 0.8777, 0.6464], ["O", 0.2061, 0.2097, 0.8035], ["Si", 0.6963, 0.2772, 0.662], ["O", 0.9957, 0.0242, 0.6611], ["O", 0.7576, 0.5494, 0.217], ["Si", 0.6052, 0.5269, 0.2358], ["O", 0.5771, 0.0052, 0.3333], ["O", 0.3822, 0.8599, 0.6904], ["Si", 0.1026, 0.9646, 0.6812], ["Si", 0.4153, 0.5276, 0.411], ["O", 0.6947, 0.4235, 0.6739], ["O", 0.446, 0.2906, 0.735], ["Si", 0.3435, 0.8698, 0.748], ["Si", 0.8761, 0.9559, 0.6162], ["O", 0.1054, 0.3605, 0.8385], ["Si", 0.9125, 0.1907, 0.3015], ["O", 0.4122, 0.6688, 0.4281], ["O", 0.577, 0.597, 0.6084], ["O", 0.9956, 0.2274, 0.7517], ["O", 0.3577, 0.0498, 0.4073], ["Si", 0.0177, 0.6243, 0.7604], ["O", 0.3102, 0.7155, 0.8709], ["Si", 0.6787, 0.9392, 0.3446], ["Si", 0.1209, 0.3534, 0.3751], ["O", 0.8877, 0.8339, 0.588], ["O", 0.933, 0.0579, 0.8195], ["O", 0.0294, 0.4804, 0.7585], ["O", 0.122, 0.8955, 0.3562], ["O", 0.606, 0.8746, 0.5039], ["O", 0.1096, 0.3951, 0.6792], ["O", 0.1438, 0.9421, 0.8315], ["Si", 0.978, 0.7611, 0.3352], ["Si", 0.9463, 0.118, 0.5226], ["O", 0.2372, 0.6384, 0.636], ["Y", 0.2507, 0.5663, 0.8149], ["Si", 0.4638, 0.7829, 0.5361], ["O", 0.5785, 0.0662, 0.4538], ["O", 0.5205, 0.2716, 0.4671], ["O", 0.182, 0.7414, 0.7608], ["O", 0.5713, 0.5769, 0.3893], ["O", 0.9566, 0.6436, 0.5702], ["Si", 0.6613, 0.6662, 0.3411], ["O", 0.2033, 0.4734, 0.2097], ["O", 0.942, 0.6276, 0.8133], ["Si", 0.1345, 0.9985, 0.5024], ["O", 0.8176, 0.0209, 0.3069], ["O", 0.079, 0.836, 0.6452], ["O", 0.3656, 0.0242, 0.755], ["Si", 0.1648, 0.4702, 0.6241], ["Si", 0.0476, 0.3686, 0.4744], ["O", 0.5953, 0.2133, 0.2771], ["Si", 0.9919, 0.5124, 0.3336], ["O", 0.142, 0.9206, 0.5528], ["O", 0.3832, 0.412, 0.4542], ["Si", 0.4078, 0.144, 0.7104], ["O", 0.3858, 0.1831, 0.8559], ["Y", 0.8722, 0.9688, 0.7464], ["O", 0.4787, 0.3689, 0.2245], ["O", 0.9862, 0.5283, 0.2108], ["O", 0.9781, 0.7322, 0.2741], ["Si", 0.2179, 0.1041, 0.8483], ["O", 0.7178, 0.6707, 0.6914], ["O", 0.4306, 0.8347, 0.7891], ["Si", 0.6235, 0.7068, 0.6544], ["Si", 0.7533, 0.5538, 0.7103], ["O", 0.4971, 0.005, 0.872], ["O", 0.4694, 0.8353, 0.5944], ["O", 0.6778, 0.8038, 0.7699], ["Si", 0.6763, 0.9956, 0.4607], ["O", 0.9225, 0.6214, 0.7148], ["O", 0.4541, 0.3895, 0.5444], ["O", 0.8545, 0.4673, 0.2952], ["O", 0.9939, 0.0093, 0.5035], ["O", 0.5443, 0.1543, 0.6823], ["O", 0.707, 0.9513, 0.4053], ["O", 0.2666, 0.1561, 0.4991], ["O", 0.888, 0.0773, 0.5801], ["O", 0.6049, 0.2369, 0.3781], ["O", 0.5765, 0.638, 0.2058], ["O", 0.4806, 0.6954, 0.676], ["O", 0.8314, 0.7547, 0.3503], ["Si", 0.0556, 0.2152, 0.81], ["O", 0.0417, 0.9192, 0.7374], ["Si", 0.5153, 0.1556, 0.4277], ["O", 0.0356, 0.4398, 0.3763], ["Si", 0.9842, 0.3463, 0.7186], ["O", 0.0724, 0.28, 0.4289], ["Si", 0.4543, 0.8513, 0.8524], ["Si", 0.0178, 0.7993, 0.5876], ["O", 0.2914, 0.4395, 0.6073], ["O", 0.4615, 0.5714, 0.8144], ["O", 0.7325, 0.6864, 0.845], ["O", 0.9071, 0.3747, 0.4814], ["Si", 0.8958, 0.5759, 0.2471], ["Si", 0.2854, 0.6875, 0.4527], ["H", 0.6732, 0.2935, 0.2613], ["H", 0.2097, 0.3925, 0.1997], ["H", 0.4849, 0.6289, 0.2089], ["H", 0.4749, 0.2929, 0.2441], ["H", 0.187, 0.2032, 0.9163], ["H", 0.4481, 0.0576, 0.8656], ["H", 0.6889, 0.4235, 0.8906], ["H", 0.1117, 0.9266, 0.7964]]}, "definitions": "The barrier for holes is the channel's valence edge less the insulator's, and that for electrons is the insulator's conduction edge less the channel's. By our own rule, the glass's valence edge passes over one filled level for every 20 anions, which in oxides usually puts it 0.2 to 0.7 eV under the highest, and with nitrogen can put it further. Its conduction edge passes over up to as many empty levels that are spread over fewer than ten atoms.", "run_times": ["r²SCAN and HSE06 on the channel in our DFT code, 2 runs (3 to 12 atoms): 22 to 28 s each on 16 vCPUs (AMD EPYC, Intel Xeon).", "melt, quench and vibrations of the glass with PET-MAD, 6 runs (115 atoms): 2,351 to 2,452 s each on 4 vCPUs (AMD EPYC).", "r²SCAN relaxation of the glass in our DFT code, 6 runs (115 atoms): 103 to 440 s each on 16 vCPUs (AMD EPYC).", "levels of the glass in our DFT code, once with HSE06 and twice with dielectric-dependent PBE0, 6 runs (115 atoms): 226 to 365 s each on 16 vCPUs (AMD EPYC).", "melt and quench of the film with PET-MAD, 16 runs (136 atoms): 874 to 1,687 s each on 4 vCPUs (AMD EPYC, Intel Xeon).", "relaxation of the sheet on the film with PET-MAD and D3, 16 runs (172 atoms): 528 to 1,140 s each on 4 vCPUs (AMD EPYC).", "r²SCAN+rVV10 relaxation of the stack in our DFT code, 16 runs (172 atoms): 67 to 149 s each on 16 vCPUs (AMD EPYC, Intel Xeon)."]}